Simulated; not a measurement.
{"material": "amorphous SiO₂/largely crystalline HfO₂ with an oxide layer of 75% Sc and 25% Be", "family": "dipole layers between amorphous silica and largely crystalline hafnia", "design": {"dopant": "Be", "codopant": "Sc", "share": 75}, "added_cations_1e14_per_cm2": {"Be": 1.81, "Sc": 5.44}, "method": "Learned potentials made this structure. NEP89 quenched the two films, and PET-MAD relaxed them, and then, with every mass set to 25 u, melted the middle of the stack at 5000 K, held it at 3200 K for 4.5 ps, cooled it to 1400 K in 9 ps and then to 100 K, and relaxed it. r²SCAN at 500 eV (PAW, Γ point, dipole correction) then relaxed it for up to 12 steps, towards 0.12 eV/Å. Atoms tagged 0 stayed where the potentials put them, and those tagged 2 moved as one body. The undoped stacks' and crystalline oxides' values were calculated beforehand in the DFT code, with the same PAW files. A threshold shift is the vacuum step of a blank, which is the same stack with a layer of HfO₂, less this stack's.", "check_against_measurements": "This method missed its check: for six elements, differences between mean shifts were 0.32 V off, where 0.25 was allowed and predicting no change gives 0.44. That supports a large change's direction, and not its size. The other quantities are unchecked. No measured shift was compared for Be. Measured with Sc alone, in other stacks: −0.05 V for a whole film of its oxide, with fixed charge taken out (Adachi et al., ECS Transactions 11(4), 157, 2007).", "limits": "There is no silicon channel, gate metal or fixed charge, and the layer was put at the interface by hand. The potentials have no explicit long-range electrostatics. PET-MAD's energies favour large dipoles more than r²SCAN's do, so it probably exaggerates differences between layers. The slab's free faces can set its gap. The melt's height is fixed by an assumed volume for each oxide, which the added thickness mostly repeats.", "note": "This is one small glass. Its step scatters from glass to glass by 0.6 to 1.2 V, depending on the layer, so only the mean of many is a prediction. A state's shares are as the DFT code divides it among the atoms, and another division would give other shares.", "zero_of_the_shifts": "The blank only adds HfO₂ to HfO₂, which should shift nothing, yet its vacuum step lies 0.26 ± 0.05 V from that of the stack with no layer, for an unknown cause. So the zero of these shifts is unsure by about that much, and those from the blank were mostly more negative than the measured ones. This layer's mean shift is negative from the blank and positive from the stack with no layer, so the calculation doesn't show which way it moves a threshold.", "threshold_shift_of_all_cells_V": {"mean": -0.103, "standard_error": 0.061, "cells": 128, "mean_from_the_stack_with_no_layer": 0.162}, "r2SCAN": {"vacuum_step_hafnia_less_silica_eV": -1.183, "slab_gap_eV": 4.334, "highest_filled_state_shares": {"Si": 0.0, "O": 0.95, "Hf": 0.03, "Sc": 0.01, "Be": 0.01}, "lowest_empty_state_shares": {"Si": 0.0, "O": 0.39, "Hf": 0.61, "Sc": 0.0, "Be": 0.0}, "threshold_shift_V": -0.658, "largest_force_left_eV_per_angstrom": 0.715, "dopants": {"Be": {"effective_coordination_number": 2.84, "oxygen_bond_angstrom": 1.559, "share_of_its_oxygens_on_Si": 0.2, "share_of_its_oxygens_on_Hf": 0.8}, "Sc": {"effective_coordination_number": 4.72, "oxygen_bond_angstrom": 2.074, "share_of_its_oxygens_on_Si": 0.4, "share_of_its_oxygens_on_Hf": 0.64}}, "Si_O_Si_bridges": 43, "oxygens_on_one_Si": 10, "O_O_bonds": 0}, "structure_from_the_learned_potentials": {"cell_angstrom": [10.5, 10.5, 28.0], "elements": "Si O O O O Si Si O O O Si O Si O O Si Si O Si Si O O O O O O O Si O O Si O O O O O O O Si O Si Si O O Si O Si O O O O Si O O O O Si O O O Si O O Si O O Si O O Si Si Si O O O O Hf O O Hf Hf O O O O O Hf O O O O O Hf O O O Hf O O O O O O Hf O O Hf Hf Hf O O O O O Hf O O Hf Hf Hf O O Hf O O Hf O O O O Hf Hf O O Hf O Hf O Hf Hf O Hf Hf O O Sc Sc Be O O Be O O O O Sc O O Sc Sc O Sc O", "tags": "1111101001001000110101010100110100111100100110101001001000011110010110111121112112111211121211222122111121221212211111122222212121221122221222221111111111111111111", "positions_angstrom": [[7.105, 3.563, 17.037], [5.335, 10.354, 12.467], [1.028, 0.705, 11.927], [7.097, 8.513, 11.892], [10.415, 4.648, 12.613], [1.683, 9.349, 5.747], [9.148, 6.913, 9.421], [3.358, 4.165, 8.343], [4.925, 0.256, 5.505], [8.576, 8.331, 9.818], [9.61, 0.079, 5.932], [5.833, 0.377, 7.972], [3.195, 3.649, 10.88], [0.012, 7.313, 8.624], [5.95, 8.423, 5.175], [5.747, 9.278, 8.241], [7.999, 1.68, 9.792], [3.223, 6.781, 9.775], [7.364, 8.308, 6.02], [6.276, 3.444, 11.701], [2.105, 6.207, 7.591], [2.054, 4.641, 10.192], [8.967, 1.576, 5.754], [2.377, 2.453, 17.088], [4.511, 8.769, 7.296], [5.419, 9.094, 9.817], [7.072, 8.589, 7.603], [4.584, 9.181, 5.702], [9.397, 1.847, 10.628], [3.384, 10.38, 10.853], [1.116, 0.447, 8.052], [5.401, 5.858, 13.774], [8.209, 4.13, 6.444], [3.106, 8.949, 5.024], [8.928, 8.82, 14.779], [1.907, 5.298, 14.403], [7.567, 0.132, 10.039], [3.727, 10.327, 15.321], [8.014, 2.541, 6.676], [8.266, 6.064, 8.344], [8.083, 9.361, 10.944], [0.682, 6.831, 7.219], [0.907, 7.991, 6.141], [9.364, 1.732, 13.248], [4.704, 9.503, 11.257], [1.533, 2.036, 8.037], [9.896, 0.984, 11.952], [8.243, 2.182, 8.247], [2.068, 6.324, 12.156], [2.145, 10.183, 7.059], [6.48, 2.259, 6.268], [1.799, 10.162, 10.939], [10.131, 0.107, 7.489], [10.202, 5.732, 6.563], [7.563, 4.454, 11.952], [7.892, 6.78, 5.85], [8.597, 5.654, 6.794], [3.987, 2.076, 7.077], [8.492, 9.428, 5.612], [9.305, 6.034, 10.774], [1.482, 5.005, 12.878], [1.626, 8.572, 11.225], [6.77, 2.541, 10.455], [5.31, 1.259, 6.709], [0.48, 10.253, 5.053], [3.307, 2.33, 9.921], [3.064, 2.584, 8.275], [1.115, 10.375, 9.514], [4.138, 8.058, 11.839], [2.675, 5.5, 8.91], [2.771, 7.414, 11.225], [8.96, 5.298, 12.181], [1.965, 10.45, 17.223], [5.79, 2.76, 13.099], [2.077, 9.128, 21.162], [0.198, 7.683, 19.163], [7.543, 9.4, 16.301], [7.324, 7.686, 18.764], [9.076, 9.128, 21.161], [3.746, 9.067, 16.889], [1.919, 6.351, 18.868], [3.828, 8.802, 22.975], [2.136, 8.016, 17.727], [4.824, 7.371, 17.507], [0.387, 2.438, 18.812], [2.073, 1.156, 20.961], [0.312, 3.853, 17.334], [6.638, 7.712, 15.368], [3.855, 5.37, 19.23], [5.576, 3.877, 21.161], [3.408, 7.45, 15.407], [9.077, 3.88, 21.164], [5.909, 6.359, 18.884], [5.633, 9.993, 17.306], [3.826, 1.109, 22.915], [0.325, 6.361, 22.925], [3.828, 10.241, 21.444], [0.275, 10.436, 19.281], [7.327, 6.36, 22.92], [2.078, 3.88, 21.159], [0.262, 5.159, 19.303], [7.327, 0.42, 19.311], [3.756, 10.311, 19.2], [5.444, 0.974, 18.769], [0.329, 3.55, 22.974], [9.562, 5.473, 16.95], [5.576, 7.656, 22.551], [0.326, 10.243, 21.445], [5.07, 6.3, 15.712], [7.325, 3.55, 22.976], [8.416, 3.044, 17.97], [0.326, 8.804, 22.974], [9.074, 1.156, 20.964], [3.844, 2.361, 19.124], [2.032, 1.174, 15.454], [0.681, 7.644, 14.978], [2.506, 3.732, 12.409], [9.103, 1.328, 18.824], [9.033, 6.531, 18.753], [9.076, 7.656, 22.551], [9.078, 6.408, 20.967], [3.828, 6.36, 22.923], [5.576, 2.405, 22.55], [5.574, 1.155, 20.964], [0.326, 1.11, 22.917], [2.159, 1.293, 18.829], [7.325, 8.801, 22.975], [0.154, 2.548, 15.811], [5.574, 6.403, 20.967], [9.1, 0.182, 17.127], [9.076, 2.405, 22.55], [2.076, 7.657, 22.554], [9.207, 8.031, 17.131], [7.479, 5.19, 19.41], [0.327, 4.995, 21.452], [5.577, 9.127, 21.158], [3.827, 4.994, 21.449], [7.327, 1.109, 22.921], [0.35, 9.104, 17.756], [7.327, 4.992, 21.449], [2.075, 6.408, 20.97], [2.077, 2.405, 22.547], [7.328, 10.243, 21.447], [3.826, 3.551, 22.974], [7.627, 3.228, 15.559], [8.884, 1.699, 15.115], [6.788, 7.295, 13.359], [2.037, 6.827, 14.932], [0.637, 10.415, 14.848], [4.761, 4.118, 11.252], [10.474, 9.081, 14.637], [1.988, 4.999, 17.392], [3.497, 2.122, 14.367], [7.061, 0.398, 15.098], [4.27, 4.456, 15.791], [4.19, 3.927, 13.878], [9.299, 9.964, 11.833], [8.575, 6.28, 13.439], [9.379, 6.888, 15.365], [3.79, 3.803, 17.664], [6.41, 5.126, 17.137], [5.218, 0.855, 14.12], [5.834, 2.635, 17.571]]}, "structure_after_r2SCAN": {"cell_angstrom": [10.5, 10.5, 28.0], "elements": "Si O O O O Si Si O O O Si O Si O O Si Si O Si Si O O O O O O O Si O O Si O O O O O O O Si O Si Si O O Si O Si O O O O Si O O O O Si O O O Si O O Si O O Si O O Si Si Si O O O O Hf O O Hf Hf O O O O O Hf O O O O O Hf O O O Hf O O O O O O Hf O O Hf Hf Hf O O O O O Hf O O Hf Hf Hf O O Hf O O Hf O O O O Hf Hf O O Hf O Hf O Hf Hf O Hf Hf O O Sc Sc Be O O Be O O O O Sc O O Sc Sc O Sc O", "tags": "1111101001001000110101010100110100111100100110101001001000011110010110111121112112111211121211222122111121221212211111122222212121221122221222221111111111111111111", "positions_angstrom": [[7.36, 3.199, 16.85], [5.497, 10.286, 12.347], [1.141, 0.748, 11.798], [7.244, 8.424, 11.915], [10.528, 4.446, 12.314], [1.683, 9.349, 5.747], [9.151, 6.914, 9.403], [3.358, 4.165, 8.343], [4.925, 0.256, 5.505], [8.576, 8.327, 9.773], [9.61, 0.079, 5.932], [5.833, 0.377, 7.972], [3.206, 3.617, 10.919], [0.012, 7.313, 8.624], [5.95, 8.423, 5.175], [5.747, 9.278, 8.241], [8.044, 1.617, 9.756], [3.233, 6.764, 9.785], [7.364, 8.308, 6.02], [6.383, 3.334, 11.629], [2.105, 6.207, 7.591], [2.096, 4.64, 10.234], [8.967, 1.576, 5.754], [2.663, 2.001, 16.89], [4.511, 8.769, 7.296], [5.479, 9.005, 9.798], [7.072, 8.589, 7.603], [4.584, 9.181, 5.702], [9.474, 1.799, 10.514], [3.46, 10.313, 10.795], [1.116, 0.447, 8.052], [5.588, 5.582, 13.617], [8.209, 4.13, 6.444], [3.106, 8.949, 5.024], [9.16, 8.439, 14.587], [1.278, 5.474, 14.426], [7.594, 0.091, 10.061], [4.007, 10.045, 15.21], [8.014, 2.541, 6.676], [8.266, 6.064, 8.344], [8.157, 9.325, 10.95], [0.682, 6.831, 7.219], [0.907, 7.991, 6.141], [9.462, 1.737, 13.104], [4.772, 9.438, 11.216], [1.533, 2.036, 8.037], [10.006, 0.961, 11.842], [8.243, 2.182, 8.247], [2.225, 6.283, 12.259], [2.145, 10.183, 7.059], [6.48, 2.259, 6.268], [1.872, 10.113, 10.896], [10.131, 0.107, 7.489], [10.202, 5.732, 6.563], [7.633, 4.393, 11.792], [7.892, 6.78, 5.85], [8.597, 5.654, 6.794], [3.987, 2.076, 7.077], [8.492, 9.428, 5.612], [9.357, 6.03, 10.735], [1.457, 4.983, 12.862], [1.688, 8.535, 11.275], [6.789, 2.478, 10.346], [5.31, 1.259, 6.709], [0.48, 10.253, 5.053], [3.296, 2.322, 9.925], [3.064, 2.584, 8.275], [1.176, 10.268, 9.466], [4.216, 8.012, 11.837], [2.675, 5.5, 8.91], [2.837, 7.381, 11.26], [9.068, 5.139, 12.054], [2.141, 10.013, 16.958], [6.051, 2.576, 13.013], [2.336, 8.594, 20.933], [0.44, 7.168, 18.895], [7.801, 9.048, 16.081], [7.558, 7.21, 18.752], [9.334, 8.594, 20.931], [4.017, 8.747, 16.804], [2.173, 5.894, 18.668], [4.086, 8.267, 22.745], [2.48, 7.625, 17.701], [5.08, 7.015, 17.366], [0.648, 1.969, 18.6], [2.331, 0.621, 20.731], [0.521, 3.456, 17.18], [6.729, 7.485, 15.188], [4.106, 4.882, 19.01], [5.835, 3.342, 20.931], [3.579, 7.134, 15.275], [9.336, 3.346, 20.935], [6.144, 5.902, 18.685], [5.934, 9.632, 17.098], [4.085, 0.575, 22.686], [0.584, 5.827, 22.696], [4.086, 9.706, 21.215], [0.541, 9.948, 19.057], [7.585, 5.826, 22.691], [2.336, 3.345, 20.93], [0.502, 4.665, 19.097], [7.598, -0.014, 19.07], [4.029, 9.834, 18.887], [5.722, 0.574, 18.558], [0.588, 3.016, 22.744], [9.784, 5.066, 16.756], [5.835, 7.121, 22.321], [0.584, 9.708, 21.216], [5.246, 5.992, 15.55], [7.584, 3.016, 22.746], [8.702, 2.578, 17.696], [0.584, 8.269, 22.744], [9.333, 0.622, 20.734], [4.085, 1.895, 18.935], [2.269, 0.826, 15.23], [0.951, 7.784, 15.387], [2.578, 3.754, 12.498], [9.394, 0.841, 18.601], [9.24, 6.075, 18.563], [9.334, 7.122, 22.322], [9.336, 5.873, 20.737], [4.086, 5.825, 22.693], [5.834, 1.87, 22.321], [5.832, 0.621, 20.735], [0.584, 0.575, 22.688], [2.386, 0.818, 18.592], [7.583, 8.267, 22.746], [0.431, 2.225, 15.622], [5.833, 5.869, 20.738], [9.425, -0.26, 16.893], [9.335, 1.87, 22.32], [2.334, 7.123, 22.325], [9.318, 7.583, 16.963], [7.705, 4.66, 19.163], [0.585, 4.46, 21.222], [5.836, 8.592, 20.929], [4.086, 4.459, 21.22], [7.586, 0.574, 22.692], [0.61, 8.588, 17.486], [7.586, 4.457, 21.219], [2.334, 5.873, 20.74], [2.335, 1.87, 22.317], [7.586, 9.708, 21.218], [4.085, 3.016, 22.745], [7.821, 2.932, 15.346], [9.12, 1.428, 14.971], [6.992, 7.045, 13.255], [2.107, 6.788, 14.994], [0.783, 10.274, 14.47], [4.802, 3.966, 11.32], [10.622, 8.961, 14.563], [2.21, 4.57, 17.178], [3.714, 1.822, 14.146], [7.363, 0.11, 14.935], [4.375, 4.182, 15.595], [4.445, 3.627, 13.7], [9.426, 9.936, 11.751], [8.778, 6.014, 13.398], [9.813, 6.499, 15.222], [4.028, 3.361, 17.469], [6.626, 4.751, 16.91], [5.474, 0.619, 14.077], [6.088, 2.264, 17.377]]}, "run_times": ["melt and quench of 2 cells with the learned potential PET-MAD, 64 runs (163 atoms): 2,626 to 5,977 s each on 4 vCPUs (AMD EPYC, Intel Xeon).", "r²SCAN relaxation, 128 runs (163 atoms): 97 to 1,027 s each on 16 vCPUs (AMD EPYC, Intel Xeon).", "HSE06 single point, 4 runs (163 atoms): 608 to 987 s each on 16 vCPUs (AMD EPYC, Intel Xeon)."]}